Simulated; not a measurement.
{"formula": "ZrNi2Rh", "space_group": "P4/mmm", "property": "magnetic ground state among collinear orders", "method": {"name": "r²SCAN", "program": "dft", "known_error": "On metals of V to Ni other than oxides and halides in our tests, it told rightly whether a magnet has a net moment or is an antiferromagnet in 82 of 96, made strong magnets' net moments 14% too large on average, and gave moments to 13 of 22 that have no magnetic order. Its competing phases and elements may have used any of our builds. Put on one zero, their energies agreed within 0.13 meV per atom in nine of ten, but about one magnetic run in fifty ended in another state."}, "notes": ["The moments are spins alone, and a site's is that within a sphere whose radius is about 0.4 of its atom's shortest bond.", "Moments that are too large can reverse the polarisation's sign, as they do in iron.", "In our tests r²SCAN made most magnetic metals' net moments too large, a few by over half. A weak moment can be several times too large, and even a large one may not be real."], "caution": "Some of these results are doubtful; see the notes after them.", "structure": {"cell": {"a": 3.771, "c": 3.851}, "sites": [["Zr", "1a", 0, 0, 0], ["Ni", "2e", 0, 0.5, 0.5], ["Rh", "1c", 0.5, 0.5, 0]], "relaxed_in": "r²SCAN", "starting_structure": "a calculated one from the Alexandria database"}, "values": {"magnetic_order": "ferromagnetic", "kind_of_order_is_decided_in_this_method": true, "net_moment_μB_per_formula_unit": 0.62, "magnetisation_T": 0.13, "site_moments_μB": {"Zr": -0.08, "Ni": 0.35, "Rh": 0.16}, "spin_polarisation_at_fermi_level_percent": -68, "list_of_orders": [{"order": "parallel spins", "energy_meV_per_magnetic_atom": 0}, {"order": "no moments", "energy_meV_per_magnetic_atom": 15.7}]}, "ground_state": {"method": "r²SCAN", "program": "dft", "energy_above_hull_meV_per_atom": 0}, "notes_on_the_results": {"notes": ["By their coarse meshes of k-points, the list's energies can be several meV off.", "The polarisation is averaged over about 0.1 eV, and is negative since it favours the minority spin.", "DFT often gives a metal weak moments that the real one lacks, so this one's may not be real.", "This is the lowest state found from nine collinear starts. The list's distances and energies, per Ni, are from rougher runs with fewer k-points, on the structure relaxed from parallel spins. With the two compared states relaxed and with the full k-points, the best other state lies 13.1 meV per Ni higher."]}}